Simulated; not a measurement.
{"material": "amorphous SiO₂/largely crystalline HfO₂ with an oxide layer of Cs, at 3.6×10¹⁴ cations/cm²", "family": "thinner and thicker dipole layers between amorphous silica and largely crystalline hafnia", "design": {"dopant": "Cs", "codopant": null, "share": 50, "cations": 4}, "added_cations_1e14_per_cm2": {"Cs": 3.63}, "method": "Learned potentials made this structure. NEP89 quenched the two films, and PET-MAD relaxed them, and then, with every mass set to 25 u, melted the middle of the stack at 5000 K, held it at 3200 K for 4.5 ps, cooled it to 1400 K in 9 ps and then to 100 K, and relaxed it. r²SCAN at 500 eV (PAW, Γ point, dipole correction) then relaxed it for up to 12 steps, towards 0.12 eV/Å. Atoms tagged 0 stayed where the potentials put them, and those tagged 2 moved as one body. The undoped stacks' and crystalline oxides' values were calculated beforehand in the DFT code, with the same PAW files. A threshold shift is the vacuum step of a blank, which is the same stack with a layer of HfO₂, less this stack's. The blank's layer has as many cations as this one. What HSE06 adds to the blank is taken from a blank with eight. No cell was tested for whether bonds still join the silica to the hafnia.", "check_against_measurements": "At this dose the method failed its check. With La, Al and Y, mean shifts from the blank were 0.165 V off, where predicting no shift gives 0.166, though the three came out in the measured order. From the stack with no layer, which wasn't the check's zero, they were 0.05 V off. The measured values were interpolated or scaled from other doses, and the other elements and quantities are unchecked at this one. No measured shift was compared for Cs.", "limits": "There is no silicon channel, gate metal or fixed charge, and the layer was put at the interface by hand. The potentials have no explicit long-range electrostatics. PET-MAD's energies favour large dipoles more than r²SCAN's do, so it probably exaggerates differences between layers. The slab's free faces can set its gap. The melt's height is fixed by an assumed volume for each oxide, which the added thickness mostly repeats.", "note": "This is one small glass. Its step scatters from glass to glass by 0.6 to 1.2 V, depending on the layer, so only the mean of many is a prediction. A state's shares are as the DFT code divides it among the atoms, and another division would give other shares.", "zero_of_the_shifts": "The blank only adds HfO₂ to HfO₂, which should shift nothing, yet its vacuum step lies 0.21 ± 0.05 V from that of the stack with no layer, for an unknown cause. So the zero of these shifts is unsure by about that much, and those from the blank were mostly more negative than the measured ones.", "threshold_shift_of_all_cells_V": {"mean": -1.535, "standard_error": 0.116, "cells": 126, "mean_from_the_stack_with_no_layer": -1.317}, "r2SCAN": {"vacuum_step_hafnia_less_silica_eV": -1.356, "slab_gap_eV": 3.874, "highest_filled_state_shares": {"O": 0.93, "Si": 0.05, "Hf": 0.0, "Cs": 0.02}, "lowest_empty_state_shares": {"O": 0.39, "Si": 0.0, "Hf": 0.61, "Cs": 0.0}, "threshold_shift_V": 0.693, "largest_force_left_eV_per_angstrom": 0.077, "dopants": {"Cs": {"effective_coordination_number": 6.24, "oxygen_bond_angstrom": 3.107, "share_of_its_oxygens_on_Si": 0.57, "share_of_its_oxygens_on_Hf": 0.57}}, "Si_O_Si_bridges": 44, "oxygens_on_one_Si": 8, "O_O_bonds": 0}, "structure_from_the_learned_potentials": {"cell_angstrom": [10.5, 10.5, 28.0], "elements": "O O O O O O O O O Si O O Si Si O Si Si Si O O O O O O O Si O O O O O Si O O O O O O O O O O Si Si Si O Si O O O Si O O O Si Si O O Si Si Si O Si O Si Si O O Si O Si Si O Hf O O Hf Hf Hf O O Hf Hf O O O O Hf O O O O Hf Hf Hf Hf Hf O O O O Hf Hf O O O Hf O Hf O O O Hf Hf O O Hf O O Hf O Hf O O O Hf Hf O O O O O O Hf O O O O O O O O O O Cs O Cs Cs Cs O", "tags": "011011101101010001010010001001110010000111001101111111010001000001001111211122121221111211221111112221122222122211212222221212211111221222121111111111", "positions_angstrom": [[2.528, 2.356, 7.654], [2.663, 7.983, 10.916], [9.536, 0.943, 10.158], [9.384, 2.866, 5.382], [3.006, 2.667, 12.043], [1.051, 4.43, 11.306], [6.806, 0.378, 15.175], [5.701, 1.542, 8.04], [4.952, 1.885, 10.578], [1.539, 7.922, 9.766], [9.777, 0.232, 5.651], [0.549, 6.8, 10.298], [1.121, 2.605, 8.428], [9.751, 2.505, 13.479], [4.651, 5.591, 5.112], [5.046, 5.304, 8.266], [5.757, 1.38, 6.427], [9.863, 9.913, 9.672], [10.267, 6.33, 7.467], [8.616, 2.51, 12.233], [6.161, 8.542, 7.769], [0.676, 4.146, 8.272], [4.542, 8.68, 12.505], [8.3, 8.687, 6.1], [2.06, 7.514, 8.252], [2.782, 2.344, 6.036], [3.14, 0.122, 11.366], [6.246, 7.569, 5.326], [6.214, 5.723, 7.234], [9.096, 9.004, 10.786], [0.9, 9.419, 9.721], [10.335, 5.53, 11.017], [2.756, 3.814, 5.348], [6.211, 10.37, 5.952], [7.388, 2.515, 9.915], [10.495, 1.789, 7.587], [9.468, 9.701, 8.106], [2.093, 6.323, 5.943], [4.251, 1.66, 5.814], [4.575, 9.198, 9.764], [1.363, 2.228, 9.981], [6.808, 8.142, 10.347], [6.706, 8.83, 6.272], [8.045, 3.649, 5.968], [3.764, 9.138, 11.187], [4.87, 0.969, 13.147], [3.29, 5.213, 5.93], [7.199, 8.861, 12.884], [0.597, 2.167, 12.638], [4.983, 6.607, 9.244], [4.044, 1.397, 11.839], [5.461, 4.01, 9.136], [7.272, 0.288, 11.21], [9.509, 5.803, 12.3], [1.117, 7.121, 6.981], [8.236, 1.567, 10.927], [1.428, 1.684, 5.387], [7.371, 4.934, 5.14], [9.78, 4.975, 8.233], [1.488, 2.883, 11.471], [6.162, 5.963, 5.629], [6.855, 2.518, 5.992], [9.676, 9.382, 6.535], [8.59, 4.231, 7.408], [10.389, 1.69, 5.955], [5.641, 8.12, 9.232], [3.717, 4.89, 7.461], [0.492, 8.458, 6.29], [7.578, 9.176, 11.377], [9.309, 5.068, 9.773], [5.848, 2.442, 9.381], [8.015, 1.352, 15.529], [3.49, 9.024, 22.888], [5.121, 1.449, 18.819], [0.328, 7.756, 18.432], [6.72, 2.713, 18.692], [1.74, 2.624, 22.458], [1.741, 7.873, 22.456], [8.576, 1.47, 18.824], [6.992, 6.584, 22.824], [1.049, 2.405, 17.166], [3.49, 5.209, 21.357], [5.241, 7.872, 22.456], [1.324, 5.272, 16.87], [7.014, 0.168, 19.199], [5.197, 0.297, 17.209], [9.143, 3.178, 18.038], [10.494, 10.459, 21.357], [7.086, 5.664, 19.132], [3.204, 7.423, 17.746], [10.488, 3.774, 22.881], [5.239, 9.339, 21.068], [1.74, 6.236, 18.558], [6.852, 9.471, 17.03], [5.074, 6.431, 18.557], [10.431, 3.917, 16.6], [1.872, 1.322, 18.633], [8.459, 8.418, 17.778], [10.491, 6.585, 22.824], [3.492, 1.334, 22.83], [1.741, 4.088, 21.066], [5.54, 9.609, 14.027], [3.689, 9.325, 17.241], [8.743, 9.343, 21.064], [1.743, 1.362, 20.876], [8.744, 6.614, 20.87], [8.74, 2.622, 22.451], [10.492, 9.026, 22.882], [8.986, 6.661, 18.708], [6.988, 3.773, 22.877], [5.237, 1.36, 20.87], [6.992, 1.333, 22.821], [10.374, 9.384, 17.291], [7.244, 4.195, 17.436], [5.24, 6.611, 20.872], [0.083, 8.783, 15.591], [5.239, 2.623, 22.451], [8.74, 4.091, 21.063], [8.746, 1.363, 20.868], [10.49, 5.208, 21.356], [1.743, 6.61, 20.873], [6.991, 10.456, 21.355], [10.472, 5.362, 19.278], [3.491, 3.776, 22.884], [5.521, 8.338, 18.096], [6.99, 5.208, 21.356], [3.491, 10.458, 21.362], [10.381, 0.45, 19.116], [3.903, 9.364, 15.302], [3.512, 2.482, 18.417], [3.48, 5.384, 19.27], [3.535, 0.024, 19.247], [1.744, 9.337, 21.064], [8.742, 7.875, 22.452], [8.605, 0.518, 16.913], [3.49, 6.583, 22.828], [10.491, 1.334, 22.828], [5.238, 4.089, 21.062], [1.831, 10.204, 17.381], [6.991, 9.024, 22.881], [5.556, 5.194, 17.085], [8.828, 5.475, 17.058], [7.518, 2.85, 15.898], [6.379, 8.423, 15.495], [3.724, 2.822, 15.357], [10.07, 3.673, 14.584], [6.799, 5.279, 11.674], [2.033, 7.265, 14.06], [8.663, 6.996, 14.568], [9.204, 1.295, 14.435]]}, "structure_after_r2SCAN": {"cell_angstrom": [10.5, 10.5, 28.0], "elements": "O O O O O O O O O Si O O Si Si O Si Si Si O O O O O O O Si O O O O O Si O O O O O O O O O O Si Si Si O Si O O O Si O O O Si Si O O Si Si Si O Si O Si Si O O Si O Si Si O Hf O O Hf Hf Hf O O Hf Hf O O O O Hf O O O O Hf Hf Hf Hf Hf O O O O Hf Hf O O O Hf O Hf O O O Hf Hf O O Hf O O Hf O Hf O O O Hf Hf O O O O O O Hf O O O O O O O O O O Cs O Cs Cs Cs O", "tags": "011011101101010001010010001001110010000111001101111111010001000001001111211122121221111211221111112221122222122211212222221212211111221222121111111111", "positions_angstrom": [[2.528, 2.356, 7.654], [2.64, 7.985, 10.881], [9.543, 0.945, 10.123], [9.384, 2.866, 5.382], [3.016, 2.695, 12.01], [1.066, 4.433, 11.27], [6.795, 0.257, 15.008], [5.701, 1.542, 8.04], [4.965, 1.894, 10.567], [1.51, 7.914, 9.748], [9.777, 0.232, 5.651], [0.518, 6.799, 10.286], [1.121, 2.605, 8.428], [9.738, 2.449, 13.372], [4.651, 5.591, 5.112], [5.046, 5.304, 8.266], [5.757, 1.38, 6.427], [9.862, 9.909, 9.665], [10.267, 6.33, 7.467], [8.61, 2.51, 12.145], [6.161, 8.542, 7.769], [0.676, 4.146, 8.272], [4.553, 8.658, 12.36], [8.3, 8.687, 6.1], [2.06, 7.514, 8.252], [2.782, 2.344, 6.036], [3.12, 0.141, 11.297], [6.246, 7.569, 5.326], [6.214, 5.723, 7.234], [9.088, 9.004, 10.774], [0.896, 9.419, 9.711], [10.325, 5.511, 10.996], [2.756, 3.814, 5.348], [6.211, 10.37, 5.952], [7.396, 2.524, 9.851], [10.495, 1.789, 7.587], [9.468, 9.701, 8.106], [2.093, 6.323, 5.943], [4.251, 1.66, 5.814], [4.531, 9.208, 9.675], [1.371, 2.211, 9.965], [6.786, 8.154, 10.314], [6.706, 8.83, 6.272], [8.045, 3.649, 5.968], [3.732, 9.156, 11.094], [4.826, 0.967, 13.113], [3.29, 5.213, 5.93], [7.173, 8.872, 12.83], [0.603, 2.131, 12.564], [4.965, 6.607, 9.239], [4.027, 1.403, 11.795], [5.452, 4.014, 9.136], [7.255, 0.29, 11.128], [9.504, 5.751, 12.283], [1.117, 7.121, 6.981], [8.227, 1.563, 10.854], [1.428, 1.684, 5.387], [7.371, 4.934, 5.14], [9.78, 4.975, 8.233], [1.496, 2.886, 11.436], [6.162, 5.963, 5.629], [6.855, 2.518, 5.992], [9.676, 9.382, 6.535], [8.59, 4.231, 7.408], [10.389, 1.69, 5.955], [5.617, 8.119, 9.211], [3.717, 4.89, 7.461], [0.492, 8.458, 6.29], [7.562, 9.185, 11.33], [9.299, 5.052, 9.766], [5.848, 2.451, 9.363], [7.994, 1.241, 15.332], [3.409, 8.894, 22.629], [5.026, 1.328, 18.564], [0.253, 7.636, 18.195], [6.621, 2.586, 18.426], [1.66, 2.493, 22.198], [1.66, 7.742, 22.196], [8.492, 1.376, 18.586], [6.912, 6.453, 22.565], [0.929, 2.321, 17.004], [3.409, 5.078, 21.098], [5.16, 7.741, 22.197], [1.29, 5.186, 16.62], [6.934, 0.047, 18.941], [5.106, 0.184, 16.954], [9.032, 3.106, 17.867], [10.413, 10.328, 21.098], [7.003, 5.529, 18.883], [3.144, 7.3, 17.488], [10.408, 3.644, 22.622], [5.159, 9.208, 20.809], [1.682, 6.141, 18.312], [6.777, 9.367, 16.872], [4.994, 6.322, 18.302], [10.351, 3.867, 16.461], [1.784, 1.2, 18.408], [8.388, 8.302, 17.566], [10.411, 6.454, 22.565], [3.411, 1.204, 22.571], [1.66, 3.957, 20.807], [5.451, 9.559, 13.918], [3.603, 9.211, 17.007], [8.662, 9.212, 20.805], [1.662, 1.231, 20.617], [8.663, 6.483, 20.61], [8.66, 2.491, 22.191], [10.411, 8.895, 22.622], [8.919, 6.549, 18.471], [6.907, 3.642, 22.618], [5.157, 1.229, 20.611], [6.911, 1.202, 22.562], [10.296, 9.29, 17.085], [7.156, 4.092, 17.206], [5.16, 6.48, 20.613], [-0.011, 8.718, 15.379], [5.158, 2.492, 22.192], [8.659, 3.96, 20.803], [8.666, 1.232, 20.609], [10.409, 5.077, 21.096], [1.662, 6.479, 20.613], [6.91, 10.326, 21.096], [10.41, 5.226, 19.003], [3.41, 3.645, 22.624], [5.434, 8.241, 17.923], [6.909, 5.077, 21.096], [3.41, 10.327, 21.102], [10.3, 0.328, 18.89], [3.753, 9.268, 15.08], [3.42, 2.361, 18.191], [3.409, 5.265, 19.013], [3.46, -0.103, 19.0], [1.663, 9.206, 20.805], [8.661, 7.744, 22.193], [8.576, 0.419, 16.714], [3.41, 6.452, 22.568], [10.41, 1.203, 22.568], [5.158, 3.958, 20.802], [1.749, 10.1, 17.158], [6.91, 8.893, 22.622], [5.481, 5.098, 16.812], [8.743, 5.374, 16.827], [7.484, 2.741, 15.676], [6.222, 8.316, 15.364], [3.538, 2.914, 15.204], [10.019, 3.614, 14.471], [6.747, 5.244, 11.681], [1.884, 7.209, 13.827], [8.562, 6.969, 14.441], [9.209, 1.193, 14.27]]}, "run_times": ["melt and quench of 2 cells with the learned potential PET-MAD, 64 runs (150 atoms): 2,106 to 4,467 s each on 4 vCPUs (AMD EPYC, Intel Xeon).", "r²SCAN relaxation, 127 runs (150 atoms): 109 to 1,030 s each on 16 vCPUs (AMD EPYC, Intel Xeon).", "HSE06 single point, 4 runs (150 atoms): 405 to 669 s each on 16 vCPUs (AMD EPYC, Intel Xeon)."]}